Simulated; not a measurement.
{"formula": "Sc5Bi2Sb2", "space_group": "Cmce", "property": "magnetic ground state among collinear orders", "method": {"name": "r²SCAN", "program": "dft", "known_error": "On metals with no moment on V to Ni or in an f shell in our tests, it told rightly whether a magnet has a net moment or is an antiferromagnet in 4 of 7, gave moments to 7 of 18 that have no magnetic order, and made weak magnets' moments several times too large. Its competing phases and elements may have used any of our builds. Put on one zero, their energies agreed within 0.13 meV per atom in nine of ten, but about one magnetic run in fifty ended in another state."}, "notes": ["The moments are spins alone, and a site's is that within a sphere whose radius is about 0.4 of its atom's shortest bond.", "A label such as Sc1 counts that element's sites, in the structure's order.", "The values with spin–orbit coupling rest on a further run, with no atom moved and the spins started along c. All the others leave it out.", "The polarisation is averaged over about 0.1 eV.", "r²SCAN can give a metal moments that are too large, or that the real one lacks, and can choose the wrong order."], "caution": "Some of these results are doubtful; see the notes after them.", "values": {"magnetic_order": "ferromagnetic", "kind_of_order_is_decided_in_this_method": true, "net_moment_μB_per_formula_unit": 2.78, "magnetisation_T": 0.15, "site_moments_μB": {"Sc1": 0.41, "Sc2": 0.36, "Bi": -0.05, "Sb": -0.05}, "spin_polarisation_at_fermi_level_percent": 22, "with_spin_orbit": {"sizes_of_spin_moments_μB": {"Sc": 0.37}, "net_spin_moment_μB_per_formula_unit": 2.83}, "without_it_on_the_same_k_points": {"sizes_of_spin_moments_μB": {"Sc": 0.37}, "net_spin_moment_μB_per_formula_unit": 2.79}, "list_of_orders": [{"order": "parallel spins", "energy_meV_per_magnetic_atom": 0}, {"order": "spins opposed in none of the Sc1–Sc2 pairs at 3.55 Å and half of the Sc1–Sc1 pairs at 5.54 Å (0.3 μB on only 3/5 of the Sc)", "energy_meV_per_magnetic_atom": 18.1}, {"order": "spins opposed in all of the Sc1–Sc2 pairs at 3.55 Å and all of the Sc1–Sc1 pairs at 5.54 Å (0.2 μB on Sc)", "energy_meV_per_magnetic_atom": 19.4}]}, "structure": {"cell": {"a": 14.582, "b": 7.836, "c": 7.825}, "sites": [["Sc", "4a", 0, 0, 0], ["Sc", "16g", 0.1314, 0.1532, 0.3419], ["Bi", "8d", 0.2023, 0, 0], ["Sb", "8f", 0, 0.1477, 0.6448]], "relaxed_in": "r²SCAN", "starting_structure": "a calculated one from the Alexandria database"}, "ground_state": {"method": "r²SCAN", "program": "dft", "energy_above_hull_meV_per_atom": 37}, "notes_on_the_results": {"notes": ["By their coarse meshes of k-points, the list's energies can be several meV off.", "This is the lowest state found from 14 collinear starts. The list's distances and energies, per Sc, are from rougher runs with fewer k-points, on the structure relaxed from parallel spins. With the two compared states relaxed and with the full k-points, the best other state lies 17.7 meV per Sc higher. The list leaves out further states, from +23 up."]}}